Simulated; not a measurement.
{"formula": "BaPaO3", "space_group": "Pm-3m", "property": "magnetic ordering temperature, exchange couplings and magnons", "method": {"name": "r²SCAN fit to collinear orders' energies, with a classical Monte Carlo", "program": "The DFT code and UppASD 6.0.2", "known_error": "Our tests had too few crystals with such spins to give its error."}, "notes": ["The couplings are from the energies of collinear orders, with the relaxed crystal held. 14 runs were made, in cells of up to 20 atoms. The k-meshes have 60 to 175 points.", "The Curie–Weiss temperature is much rougher than an ordering temperature, and can have the wrong sign where couplings compete.", "With the same couplings, quantum spins S would have mean-field and Curie–Weiss temperatures (S + 1)/S times as large as these classical ones.", "The remaining notes are on the crystal's structure and ground state.", "A real form can lie above another if it is made at high pressure or temperature. DFT can also misrank two forms, as r²SCAN puts rutile above anatase, and hcp Co above bcc.", "Few compounds of Pa have been made, so a missing competing phase is likelier than usual.", "A partly filled 5f shell has several states in r²SCAN, and a calculation can end in one that is up to 0.1 eV per atom above the lowest, with another gap and another ranking of the magnetic orders.", "r²SCAN puts the filled 5f levels of protactinium too high and the empty ones too low, so the real gap may be much wider than r²SCAN's, as it was by 1.5 to 2 eV in our tests of three dioxides.", "The ground state's two gaps alone don't show whether spin–orbit coupling has inverted the bands.", "With spin–orbit coupling a gap in r²SCAN is usually too narrow, unless the bands are inverted, so it needn't be nearer the real one than the gap without.", "r²SCAN can choose the wrong magnetic order, or give one to a crystal that really has none."], "caution": "Some of these results are doubtful; see the notes after them.", "values": {"neel_temperature_K": null}, "structure": {"cell": {"a": 4.49}, "sites": [["Ba", "1a", 0, 0, 0], ["Pa", "1b", 0.5, 0.5, 0.5], ["O", "3c", 0, 0.5, 0.5]], "relaxed_in": "r²SCAN", "starting_structure": "a calculated one from the Materials Project"}, "ground_state": {"method": "r²SCAN", "program": "dft", "energy_above_hull_meV_per_atom": 57, "magnetic_order": "antiferromagnetic"}, "notes_on_the_results": {"notes": ["Because of the f moments of Pa, none of the figures below is given as a value.", "They are fitted to E = −Σ J e·e over pairs of unit vectors, so a positive J favours parallel spins. There are 4 couplings, out to 9.0 Å, which take in those of longer bonds. The fit misses the energies by 0.01 meV per spin, where those energies span 3.7 meV per spin. The spins are Pa 1.0 μB, by the orders' net moments. Spin–orbit coupling is left out, and the functional describes the f moments of Pa badly, so what follows may be far from the truth.", "The chief couplings in meV, each with the first atom's number of such neighbours and how their spins lie: Pa–Pa −0.54 (6 at 4.49 Å, opposed), +0.08 (12 at 6.35 Å, parallel), −0.06 (8 at 7.78 Å, opposed), −0.02 (6 at 8.98 Å, parallel).", "All of one atom's couplings add up to: Pa +4.56 meV. In such a sum each counts as positive where it favours this order. In the model, parallel spins lie 3.7 meV per spin above this order, with the structure held.", "In the model this order is stable against every small turn, so no spiral, canting or other order lies lower.", "In a classical Monte Carlo (UppASD) it orders at 14 K, against 18 K in mean field. The Curie–Weiss temperature is −11 K.", "Magnons, by UppASD's linear spin-wave theory without anisotropy: their band is 10.0 meV wide, and long waves travel at 3.7 km/s.", "The remaining notes are on the crystal's structure and ground state.", "The crystal lies 57 meV per atom above another structure of this formula, one built by analogy with a form of BaUO₃, in space group Pnma.", "The ground state's moments on protactinium are the spins alone, without the orbital moments that spin–orbit coupling brings. The real moments on protactinium, and their order, may be quite different, or they may vanish."]}, "run_times": {"this_property": ["r²SCAN single point, 12 runs (spin-polarised): from 10 s (10 atoms, 5×5×5 k-mesh) to 85 s (20 atoms, 60 k-points) on 4 vCPUs (AMD EPYC), summing to 8.7 min.", "r²SCAN single point, 2 runs (20 atoms, 75 k-points, spin-polarised): 28 to 32 s each on 16 vCPUs (AMD EPYC).", "UppASD, classical Heisenberg Monte Carlo temperature scan with the model's ground state and spin waves (2 spins and 32 couplings per cell, supercells of some thousands of spins): 22 s on 16 vCPUs (Intel Xeon).", "Together these used 57 vCPU-minutes."]}}